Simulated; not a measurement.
{"formula": "PuAlSiH", "space_group": "P-6m2", "property": "plasma frequency and Fermi velocity", "method": {"name": "r²SCAN", "program": "The DFT code and BoltzTraP2 26.3.1", "known_error": "In our tests on 28 metals, its plasma frequencies missed the measured ones by 13% in the median and were mostly too high, most of all in the magnets Fe and FeSn, at 1.7 and 2.6 times the measured."}, "notes": ["BoltzTraP2 interpolated the bands from 13662 irreducible k-points. The sums over the Fermi surface are at 300 K, without spin–orbit coupling, averaged over magnetic domains. The plasma frequency is Drude's, unscreened. All electrons are taken to have one mean free path λ, which isn't calculated. Correlations that make electrons heavier are left out.", "In reality an actinide's 5f bands are much changed by spin–orbit coupling and by correlation, which are left out, so these figures are only a rough guide wherever those bands reach the Fermi level.", "These are the figures of the magnetic order that is given, and can change much with that order.", "The remaining notes are on the crystal's structure and ground state.", "A partly filled 5f shell has several states in r²SCAN, and a calculation can end in one that is up to 0.1 eV per atom above the lowest, with another gap and another ranking of the magnetic orders. In our tests, r²SCAN's volumes for metals with moments on plutonium ran from 6% too small to 10% too large.", "The ground state's moments on plutonium are the spins alone, without the orbital moments that spin–orbit coupling brings. The real moments on plutonium, and their order, may be quite different, and in many such metals they vanish.", "DFT can miss strong correlation in the 5f bands of plutonium, so the real states at the Fermi level may be quite different.", "r²SCAN can give a metal moments that are too large, or that the real one lacks, and can choose the wrong order."], "caution": "Some of these results are doubtful; see the notes after them.", "values": {"plasma_frequency_eV": 0.57, "rms_fermi_velocity_1e5_m_per_s": 2.02, "resistivity_times_mean_free_path_1e-16_ohm_m2": 317, "lowest_plasma_frequency_eV": 0.48, "highest_plasma_frequency_eV": 0.61, "resistivity_times_mean_free_path_along_best_axis_1e-16_ohm_m2": 300, "resistivity_times_mean_free_path_along_worst_axis_1e-16_ohm_m2": 359}, "structure": {"cell": {"a": 4.173, "c": 4.154}, "sites": [["Pu", "1a", 0, 0, 0], ["Al", "1d", "1/3", "2/3", 0.5], ["Si", "1f", "2/3", "1/3", 0.5], ["H", "1c", "1/3", "2/3", 0]], "relaxed_in": "r²SCAN", "starting_structure": "a calculated one, made by putting other elements into a structure from the Materials Project or the Crystallography Open Database and relaxing it with the learned potential PET-OMat"}, "ground_state": {"method": "r²SCAN", "program": "dft", "energy_above_hull_meV_per_atom": 1, "magnetic_order": "antiferromagnetic"}, "notes_on_the_results": {"notes": ["The plasma frequency is 0.61 eV in the ab plane and 0.48 along c, with a root mean square of 0.57. On their own k-mesh, these sums have 0.048 states per eV and atom at the Fermi level.", "The resistivity times λ is 300 × 10⁻¹⁶ Ω m² in the ab plane and 359 along c, with a harmonic mean of 317.", "In this method it has few carriers, whose number rests on a slight overlap of the bands, so these figures are only rough.", "The remaining notes are on the crystal's structure and ground state.", "In its magnetic order, a distortion shifts atoms by up to 0.01 Å, which is averaged out in the structure that is given.", "The ground state's bands, in r²SCAN, touch or overlap only slightly, and that functional can close a real gap.", "Spin–orbit coupling takes the ground state's density of states at the Fermi level from 0.07 to 0.15 per eV per atom."]}, "run_times": {"this_property": ["r²SCAN single point with band energies, 26 runs (8 atoms, 2,176 k-points, spin-polarised): from 37 s (bands at 120 k-points) to 1.8 min (bands at 1,138 k-points) on 16 vCPUs, summing to 26 min.", "BoltzTraP2, band interpolation and Boltzmann transport, 4 runs (8 atoms): from 5 s (8 bands, 120 irreducible k-points) to 26 s (10 bands, 1,848 irreducible k-points) on 4 vCPUs (AMD EPYC), summing to 46 s.", "BoltzTraP2, band interpolation and Boltzmann transport, 2 runs (8 atoms, 10 bands): 90 s (4,864 irreducible k-points) and 9.1 min (13,662 irreducible k-points) on 32 vCPUs (AMD EPYC).", "Together these used 13 vCPU-hours."]}}